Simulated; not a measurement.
{"formula": "TaNiRuZn", "space_group": "I-4m2", "property": "relaxed structure and formation energy", "method": {"name": "r²SCAN", "program": "dft", "known_error": "On alloys and other crystals with few anions or none in our tests, it missed measured formation enthalpies by 0.05 eV per atom and volumes by 1.5% on average. Its competing phases and elements may have used any of our builds. Put on one zero, their energies agreed within 0.13 meV per atom in nine of ten, but about one magnetic run in fifty ended in another state."}, "notes": ["A learned potential took the relaxation's first steps, and DFT finished it. No distortion of lower symmetry was looked for, except any that an order of spins or orbitals brings, so the crystal may be unstable against one.", "The values with spin–orbit coupling rest on a further run, with no atom moved. All the others leave it out.", "The hull is built from a list of measured and predicted phases of these elements, in the same method. Most of those were relaxed by a learned potential and then loosely by DFT, which in a few left the potential's cell as it was.", "In our tests the cohesive energies of 22 transition metals missed by 0.4 eV per atom on average, and a compound carries its elements' errors in proportion.", "The states at the Fermi level are averaged over about 0.1 eV.", "Our list of phases has no other structure of this formula, so none was compared."], "values": {"formation_energy_eV_per_atom": -0.313, "energy_above_hull_meV_per_atom": 56, "cohesive_energy_eV_per_atom": 5.41, "band_gap_eV": 0.0, "states_at_fermi_level_per_eV_per_atom": 0.32, "unenhanced_sommerfeld_coefficient_mJ_per_K2_per_mol_of_atoms": 0.74, "density_g_per_cm3": 12.27, "volume_Å3_per_atom": 13.74, "magnetic_order": "none", "formation_energy_with_spin_orbit_eV_per_atom": -0.316, "band_gap_with_spin_orbit_eV": 0.0, "states_at_fermi_level_with_spin_orbit_per_eV_per_atom": 0.32, "dimensions_of_bonding": 3, "is_polar": false, "nearest_neighbours_Å": {"Ni–Zn": 2.63, "Ta–Ni": 2.63, "Ta–Ru": 2.63}, "neighbours": {"Ta": "4 Ni at 2.63 Å, 4 Ru at 2.63 Å and 4 Zn at 2.84 Å [cuboctahedron]", "Ni": "4 Ta at 2.63 Å, 4 Zn at 2.63 Å and 4 Ru at 2.84 Å [cuboctahedron]", "Ru": "4 Ta at 2.63 Å, 4 Zn at 2.63 Å and 4 Ni at 2.84 Å [cuboctahedron]", "Zn": "4 Ni at 2.63 Å, 4 Ru at 2.63 Å and 4 Ta at 2.84 Å [cuboctahedron]"}, "lowest_mixture_of_other_formulas": [{"formula": "Ta3Ru4Zn", "space_group": "P4/mmm", "share_of_atoms": 0.5, "formation_energy_eV_per_atom": -0.464, "structure_is_by_analogy": true}, {"formula": "TaNi5Zn2", "space_group": "I4/mmm", "share_of_atoms": 0.37, "formation_energy_eV_per_atom": -0.304, "structure_is_from": "Alexandria"}, {"formula": "Ni16Zn53", "space_group": "Cmce", "share_of_atoms": 0.081, "formation_energy_eV_per_atom": -0.201, "structure_is_from": "the Materials Project"}, {"formula": "TaZn2", "space_group": "P6_3/mmc", "share_of_atoms": 0.049, "formation_energy_eV_per_atom": -0.16, "structure_is_from": "the Materials Project"}], "energy_above_that_mixture_meV_per_atom": 56}, "structure": {"cell": {"a": 4.021, "c": 6.802}, "sites": [["Ta", "2a", 0, 0, 0], ["Ni", "2c", 0, 0.5, 0.25], ["Ru", "2d", 0, 0.5, 0.75], ["Zn", "2b", 0, 0, 0.5]], "relaxed_in": "r²SCAN", "before_relaxation": {"source": "a calculated one from the Alexandria database", "space_group": "I-4m2", "cell": {"a": 4.054, "c": 6.897}, "sites": [["Ta", "2a", 0, 0, 0], ["Ni", "2c", 0, 0.5, 0.25], ["Ru", "2d", 0, 0.5, 0.75], ["Zn", "2b", 0, 0, 0.5]]}}, "notes_on_the_results": {"notes": ["The formation energy is relative to bcc Ta, ferromagnetic fcc Ni, hcp Ru and hcp Zn.", "No lower state came from starting with parallel or opposed spins."]}, "run_times": {"relaxation_and_ground_state": ["The learned potential PET-OMat, first guess at the structure, which DFT may not use (4 atoms): 9 s on 4 vCPUs (AMD EPYC).", "r²SCAN single point, 8 runs: from 10 s (4 atoms, 576 k-points, light settings) to 43 s (8 atoms, 288 k-points, spin-polarised, light settings) on 4 vCPUs (Intel Xeon), summing to 3.1 min.", "r²SCAN relaxation (4 atoms, 9×9×9 k-mesh, 5 steps): 12 s on 4 vCPUs (Intel Xeon).", "r²SCAN relaxation (4 atoms, 3,888 k-points, 4 steps): 17 s on 16 vCPUs (Intel Xeon).", "r²SCAN single point with band energies (4 atoms, 800 k-points, bands at 336 k-points): 24 s on 4 vCPUs (Intel Xeon).", "r²SCAN single point with density of states (4 atoms, 14×14×14 k-mesh): 29 s on 4 vCPUs (Intel Xeon).", "r²SCAN+SOC single point with density of states (4 atoms, 14×14×14 k-mesh): 12 s on 16 vCPUs (AMD EPYC).", "Together these used 25 vCPU-minutes."]}}